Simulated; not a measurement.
{"formula": "Ge2SeS3", "space_group": "Cm", "property": "Raman spectrum", "method": {"name": "harmonic modes at Γ, from force constants by displacements in r²SCAN+rVV10, and Born charges and Raman tensors by perturbation theory in r²SCAN, with Placzek's formula for a powder's areas at 532 nm and 300 K, off resonance", "program": "The DFT code, with our own scripts for the modes, their symmetries and their areas", "known_error": "In our tests on 40 insulators, half of 110 measured Raman lines were met within 1.4%, and nine in ten within 7%; the line of largest area was the one that is measured strongest in 8 of 10 crystals (whose spectra we took from memory), and no efficiency was set against a measured one."}, "notes": ["Strongest means of largest area. Widths aren't calculated, and a narrow line may stand taller.", "Only a few kinds of bond are examined in naming a mode's motion, so it may also stretch others.", "Polar modes are given at their transverse frequencies, with only the Raman area that is scattered within about 15 cm⁻¹ of those. Their longitudinal and oblique waves scatter at other frequencies, and are left out of the lines, the total and the shares.", "The remaining notes are on the crystal's structure and ground state.", "The gap in r²SCAN+rVV10 is typically 20 to 30% too narrow, by our tests."], "caution": "Some of these results are doubtful; see the notes after them.", "structure": {"cell": {"a": 10.684, "b": 5.924, "c": 6.087, "beta": 123.72}, "sites": [["Ge", "4b", 0, 0.2481, 0], ["Se", "2a", 0.367, 0, 0.6424], ["S", "2a", 0.1325, 0, 0.9321], ["S", "2a", 0.6237, 0, 0.3258], ["S", "2a", 0.8732, 0, 0.0813]], "relaxed_in": "r²SCAN+rVV10", "starting_structure": "a calculated one from the Open Quantum Materials Database"}, "values": {"lines_allowed_by_symmetry": 15, "strongest_line_cm-1": 305, "strongest_line_percent_of_area": 26, "strongest_line_efficiency_1e-9_per_cm_per_sr": 1300, "total_efficiency_1e-9_per_cm_per_sr": 4800, "lines": [{"frequency_cm-1": 67, "symmetry": "A′", "area_percent_of_strongest": 5, "kinetic_energy_and_motion": "S 48%, Se 48%"}, {"frequency_cm-1": 98, "symmetry": "A″", "area_percent_of_strongest": 36, "kinetic_energy_and_motion": "Ge 61%, Se 24%, S 15%"}, {"frequency_cm-1": 109, "symmetry": "A″", "area_percent_of_strongest": 17, "kinetic_energy_and_motion": "Ge 75%, S 23%"}, {"frequency_cm-1": 111, "symmetry": "A′", "area_percent_of_strongest": 19, "kinetic_energy_and_motion": "S 71%, Se 23%"}, {"frequency_cm-1": 142, "symmetry": "A′", "area_percent_of_strongest": 5, "kinetic_energy_and_motion": "S 85%"}, {"frequency_cm-1": 153, "symmetry": "A′", "area_percent_of_strongest": 8, "kinetic_energy_and_motion": "S 80%"}, {"frequency_cm-1": 232, "symmetry": "A′", "area_percent_of_strongest": 38, "kinetic_energy_and_motion": "Ge 49%, Se 28%, S 22%"}, {"frequency_cm-1": 232, "symmetry": "A″", "area_percent_of_strongest": 12, "kinetic_energy_and_motion": "Se 50%, Ge 44%; stretches Ge–Se"}, {"frequency_cm-1": 305, "symmetry": "A′", "area_percent_of_strongest": 100, "kinetic_energy_and_motion": "Ge 48%, Se 33%, S 20%; stretches Ge–Se"}, {"frequency_cm-1": 324, "symmetry": "A″", "area_percent_of_strongest": 5, "kinetic_energy_and_motion": "S 62%, Ge 38%; stretches Ge–S"}, {"frequency_cm-1": 329, "symmetry": "A″", "area_percent_of_strongest": 13, "kinetic_energy_and_motion": "S 86%; stretches Ge–S"}, {"frequency_cm-1": 336, "symmetry": "A″", "area_percent_of_strongest": 23, "kinetic_energy_and_motion": "S 77%, Ge 23%; stretches Ge–S"}, {"frequency_cm-1": 399, "symmetry": "A′", "area_percent_of_strongest": 72, "kinetic_energy_and_motion": "S 80%, Ge 19%; stretches Ge–S"}, {"frequency_cm-1": 419, "symmetry": "A′", "area_percent_of_strongest": 4, "kinetic_energy_and_motion": "S 67%, Ge 33%; stretches Ge–S"}, {"frequency_cm-1": 439, "symmetry": "A′", "area_percent_of_strongest": 24, "kinetic_energy_and_motion": "S 68%, Ge 32%; stretches Ge–S"}], "optical_modes_by_where_symmetry_allows_them": {"Raman and infrared": "9A′ + 6A″"}, "mean_electronic_permittivity": 4.76}, "ground_state": {"method": "r²SCAN+rVV10", "program": "dft", "energy_above_hull_meV_per_atom": 42, "magnetic_order": "none"}, "notes_on_the_results": {"notes": ["The line at 399 cm⁻¹ is 72% as strong as the strongest, so the calculation's error could make them change places.", "In the vibration at 305 cm⁻¹, with the largest move of an atom taken as 0.1 Å, the first-order changes of length include +0.01 to +0.02 Å for Ge–S (2.23 to 2.24 Å long) and +0.16 Å for Ge–Se (2.36 Å long).", "For the three strongest lines, the sites with at least 15% of the kinetic energy are: Ge (48%) and Se (33%) in the A′ line at 305 cm⁻¹; S2 (48%), S1 (24%) and Ge (19%) in the A′ line at 399 cm⁻¹; Ge (49%) and Se (28%) in the A′ line at 232 cm⁻¹. An element's sites are numbered in the structure's order.", "With a least direct gap of only 1.96 eV in r²SCAN+rVV10, the Raman strengths are rough, and in our test a gap of 1.2 eV gave ZnO the wrong strongest line. They grow fast as a gap narrows, so any error in the gap shows in them, and a laser of 2.33 eV that is near the real gap, or above it, gives other strengths, by resonance.", "In its harmonic spectrum, by frozen waves, a mode at Γ or on the zone's boundary is too soft, beside the calculation's noise, to be sure of its frequency or that it's real."]}, "run_times": {"this_property": ["r²SCAN+rVV10 finite-difference Γ-point phonons with their ground state (6 atoms, 120 k-points): 56 s on 16 vCPUs (AMD EPYC).", "r²SCAN DFPT permittivity and Born charges with their ground state (6 atoms, 120 k-points, further k-points of its own for the field's response): 11 s on 16 vCPUs (AMD EPYC).", "r²SCAN DFPT Raman tensors and χ⁽²⁾ with their ground state (6 atoms, 4×4×4 k-mesh, further k-points of its own for the field's response): 63 s on 16 vCPUs (AMD EPYC).", "Together these used 35 vCPU-minutes."]}}